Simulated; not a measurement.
{"formula": "MgZrPd2Zn2", "space_group": "P-3m1", "property": "optical response and colour of a metal", "method": {"name": "r²SCAN", "program": "dft", "known_error": "In our tests on 21 metals, its reflectance near 633 nm missed the measured one by 4 percentage points in the median, but by 19 to 28 in copper, TiN and AuAl₂, and in an earlier test by 38 in VN."}, "notes": ["The spectrum is that of independent particles, without local fields or spin–orbit coupling. The free electrons' damping isn't calculated, but taken as 0.1 eV. The transitions between bands are smeared by 0.1 eV, and their lifetimes, which would smooth peaks and dips, are left out.", "A reflectance is a flat surface's at normal incidence, and the colour is that of its mirror reflection in daylight. They and ε are means over polarisations. The film is free-standing and has that mean ε, and the sunlight is AM1.5G. The sphere is far smaller than the wavelength, and a value for a range is a mean over photon energy. The dip is the lowest clear local minimum from 390 to 750 nm, and its place is only rough.", "The lowest plasmon is taken as the first energy at which ε₁ rises through zero with an ε₂ under 2, or under 5 if that zero is sharp. The strongest peak of energy loss can lie far higher. Over 8 eV ε₁ often grazes zero, so the plasmon can be many eV wide, and another zero could have counted. Its energy hasn't been tested against measurement."], "values": {"unscreened_plasma_energy_of_free_electrons_eV": 5.12, "least_unscreened_plasma_energy_over_polarisations_eV": 4.53, "polarisation_of_plasmon_and_onset": "across c", "lowest_plasmon_eV": 13.57, "interband_onset_eV": null, "reflectance_percent": {"450 nm": 50, "550 nm": 48, "633 nm": 52, "650 nm": 56}, "permittivity_at_633_nm": {"ε1": -4.1, "ε2": 13}, "dip_in_reflectance": {"wavelength_nm": 530, "reflectance_percent": 48}, "interband_ε2": {"0.5 eV": 79, "0.75 eV": 39, "1 eV": 27, "1.25 eV": 23, "1.5 eV": 19, "2 eV": 14, "3 eV": 11, "5 eV": 6.9}, "plasmonic_quality_−ε1/ε2_at_633_nm": 0.31, "colour_CIELAB": {"L*": 76, "a*": 3, "b*": -1, "C*": 3}, "sunlight_absorbed_by_an_opaque_piece_percent": 36, "daylight_through_a_10_nm_film_percent": 31, "width_of_hyperbolic_range_eV": 0.0, "absorption_of_a_small_sphere_in_water_um2_per_um3": {"400 to 700 nm": 19, "700 to 1350 nm": 5.4}, "mean_interband_ε2_from_800_to_2500_nm": 34}, "structure": {"cell": {"a": 4.376, "c": 5.994}, "sites": [["Mg", "1a", 0, 0, 0], ["Zr", "1b", 0, 0, 0.5], ["Pd", "2d", "1/3", "2/3", 0.2368], ["Zn", "2d", "1/3", "2/3", 0.7608]], "relaxed_in": "r²SCAN", "starting_structure": "a calculated one from the Alexandria database"}, "ground_state": {"method": "r²SCAN", "program": "dft", "energy_above_hull_meV_per_atom": 97, "magnetic_order": "none"}, "notes_on_the_results": {"notes": ["The free electrons' plasma energy is 5.12 eV (5.4 across c and 4.5 along c). The plasmon is given for light polarised across c, where the crystal conducts best. That polarisation's ε₁ first rises through zero at 2.14 eV, but with an ε₂ of 9.1 that is too damped to count as a plasmon. The lowest zero that is sharp, or has little loss, is the plasmon at 13.57 eV.", "For light polarised across c, the ε₂ of the transitions between bands is already over 1 at 0.3 eV, the lowest energy that is looked at, so no onset is given. A clear window, in which it stays under 1 just above the plasmon, is looked for only where the plasmon lies under 5 eV.", "At 633 nm, by axis, ε is −2.6 + 7.6i across c and −7.2 + 25i along c. Depending on the polarisation, it reflects 47% across c and 63% along c, a contrast of 16 points.", "Between 0.5 and 5 eV, a small sphere of it in water absorbs with its most prominent peak at 1.93 eV, where its cross-section for each volume is 21 μm² per μm³ and ε is −3.4 + 7.5i for the polarisation that absorbs most. By 5 eV that cross-section has risen further, to 74. The sphere's plasmon needs ε₁ near −3.5 and a small ε₂.", "From 2.14 eV to 3.29 eV, ε₁ is negative for one polarisation and positive for another, and that is the widest of several such stretches. But to count as hyperbolic it has to be larger in size than ε₂ in both, and no such range is 0.05 eV wide. Within that stretch it comes nearest at 2.84 eV, where ε is 2.5 + 11i across c and −11 + 11i along c."]}, "run_times": {"this_property": ["r²SCAN single point with independent-particle optics (6 atoms, 800 k-points, 89 bands, k·p interpolation between the k-points): 61 s on 4 vCPUs (AMD EPYC)."]}}